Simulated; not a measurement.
{"title": "On ZnF₂(110), one Zn atom takes 1 I in exchange for the surface's halide", "sort": "ligand exchange", "process": "A model of a step in thermal atomic layer etching. Materials and reagents are varied systematically, so this pair needn't be a known or workable etch.", "surface": "ZnF₂(110). The reacting atom is one of the top Zn atoms, chosen for its low coordination. It starts with 5 F as neighbours, of which no F is terminal.", "notation": "Each energy is that of its equation's right side less the left, so it's negative where energy is released. What isn't in square brackets is a gas.", "series": [{"series": "On fluorides and fluorinated surfaces, a metal atom takes 1 I in exchange for the surface's halide", "what_changes": "the surface", "here": "ZnF₂(110)"}, {"series": "On the (110) face of a rutile difluoride, a metal atom takes 1 I in exchange for the surface's halide", "what_changes": "the compound", "here": "ZnF₂"}, {"series": "On ZnF₂(110), one Zn atom takes 1 of an anionic ligand in exchange for the surface's halide", "what_changes": "the ligand", "here": "I"}, {"series": "On ZnF₂(110), one Zn atom takes one I after another", "what_changes": "their number", "here": 1}], "method": {"slab": "The slab was cut from the crystal, at r²SCAN+rVV10's lattice, as a stoichiometric and nonpolar one whose ending the learned potential PET-MAD chose. Both its sides were relaxed in r²SCAN+rVV10 before its lowest atoms were held. For this record DFT relaxed all but the 40 held atoms of the slab's 144 (Zn₄₈F₉₆), in a periodic cell of 13.24 by 14.13 Å at 62° (1.65 nm²) that is 30 Å high.", "dft": "Plane-wave PAW DFT in our DFT code, with a cutoff of 570 eV (around which the plane waves fade out), the Γ point alone, Gaussian smearing of 0.02 eV and a dipole correction. Each gas is one molecule in a box, at the same cutoff. Structures were converged on r²SCAN+rVV10's own forces, to 0.03 eV/Å unless a doubt says otherwise, by our optimiser, in which a learned potential only chooses the next point. Each energy is then a single point with a search for lower electronic states, magnetic ones included. The values in HSE06-D3(BJ), rev-vdW-DF2, RPBE and ωB97M-V are such single points on r²SCAN+rVV10's structures, and not those methods' own minima or saddles. RPBE has no dispersion term, so can put a state that dispersion binds, as it does a large adsorbed molecule, far too high. The values on a finer k-mesh are single points on the same structures.", "search": "Each changed surface was searched with the potential PET-MAD-S 1.6, learned from r²SCAN without spin, with D3(BJ) added, in 144 to 624 relaxations from random starts, short hot dynamics, ligands placed anew and hops of anions. Only forms in which every ligand is whole and bonded to the reacting atom, and no other metal atom has moved by over 1.6 Å, were counted. Those counts include a deeper search, from new starts and with more moves of anions, for the surface without its Zn atom and 2 F. The vacancy was also searched without the limit on moves. Molecules' shapes and spins were searched with the learned potential OrbMol-v2. DFT relaxed the lowest one or few of each, and its own lowest is given. A lower form may exist.", "crystal": "The bulk crystal is ZnF₂ in the space group P4_2/mnm, relaxed in r²SCAN+rVV10, with a 5×5×7 mesh of k-points."}, "known_errors": ["This sort missed our check against the temperatures at which chlorosilanes and TiCl₄ begin to etch fluoride powders, which tests only an order. Over 17 cases, the energy of an atom's whole removal from one flat face in r²SCAN+rVV10 put 28 of 38 like pairs (74%) in the measured order, where the mark was 75% and chance gives 50%. Those cases rest on seven slabs, and no other ligand or sort of surface was tested.", "A search with twice the effort and another seed led DFT to a form of one of the changed surfaces over 0.1 eV lower in 11 of 46 repeated cases (by up to 1.33 eV). Those repeats were made without any deeper search. On halides, slabs with 1.5 to 2.1 times the atoms changed 12 cases' energies by 0.076 eV on average (2.1% of their mean size), and by at most 0.22. VASP, on the same structures and where it found the same total moments, changed 26 cases' energies by 0.035 eV on average (1.3% of their mean size), and by at most 0.18. A finer k-mesh changed 24 cases' energies by 0.007 eV on average (0.2% of their mean size), and by at most 0.08.", "With two or more ligands on the atom, one search alone can miss a far lower form. ", "Molecules and crystals passed our check of the changes between like cases, against measured or tabulated enthalpies, which include the vibrations that these energies lack. r²SCAN+rVV10's mean errors, with their shares of the enthalpies' mean size, were 0.17 eV (5%) for 19 sublimations of halides, 0.10 eV (9%) for 13 gaseous dimers and adducts, 0.31 eV (33%) for 9 gas reactions that each exchange two to four F for Cl (half of it from InF₃ alone) and 0.33 eV (35%) for 4 reactions that form gaseous acetylacetonates. In the first two groups its values mostly lie above the enthalpies. On r²SCAN+rVV10's structures the four shares were 4, 8, 50 and 52% in HSE06-D3(BJ); 11, 10, 39 and 46% in rev-vdW-DF2; 43, 42, 41 and 53% in RPBE; 4, 5, 35 and 24% in ωB97M-V.", "Energies are electronic ones, extrapolated to no smearing, with no zero-point, thermal or entropy terms and no spin–orbit coupling. They hold for this slab and coverage, and the slab's size wasn't varied for this case.", "These are differences between minima. No barrier was calculated, nor any decomposition of the ligands, and each gas is the one written molecule, though some would condense or form larger ones."], "values": [{"quantity": "energy to take up the last ligand from its acid", "definition": "[the starting surface] + HI → [the surface with 1 I on its Zn atom and 1 F fewer] + HF", "eV": {"r²SCAN+rVV10": -0.47, "HSE06-D3(BJ)": -0.62, "rev-vdW-DF2": -0.5, "RPBE": -0.2, "ωB97M-V": -0.49, "r²SCAN+rVV10 on a finer k-mesh": -0.47}, "agreement": "The 4 methods with dispersion agree on the sign, and span 0.15 eV, or 32% of r²SCAN+rVV10's value. RPBE, without dispersion, has the same sign as r²SCAN+rVV10."}, {"quantity": "energy for the atom to leave with its ligands", "definition": "[the surface with 1 I on its Zn atom and 1 F fewer] → [the surface without its Zn atom and 2 F] + ZnFI", "eV": {"r²SCAN+rVV10": 3.56, "HSE06-D3(BJ)": 3.17, "rev-vdW-DF2": 2.72, "RPBE": 1.13, "ωB97M-V": 3.38, "r²SCAN+rVV10 on a finer k-mesh": 3.56}, "agreement": "The 4 methods with dispersion agree on the sign, and span 0.84 eV, or 24% of r²SCAN+rVV10's value. RPBE, without dispersion, has the same sign as r²SCAN+rVV10."}, {"quantity": "energy for the atom to leave as its plain halide", "definition": "[the starting surface] → [the surface without its Zn atom and 2 F] + ZnF₂", "eV": {"r²SCAN+rVV10": 4.03, "HSE06-D3(BJ)": 3.59, "rev-vdW-DF2": 3.09, "RPBE": 1.83, "ωB97M-V": 3.85, "r²SCAN+rVV10 on a finer k-mesh": 4.03}, "agreement": "The 4 methods with dispersion agree on the sign, and span 0.94 eV, or 23% of r²SCAN+rVV10's value. RPBE, without dispersion, has the same sign as r²SCAN+rVV10."}, {"quantity": "energy of the whole removal from this site", "definition": "[the starting surface] + HI → [the surface without its Zn atom and 2 F] + ZnFI + HF", "eV": {"r²SCAN+rVV10": 3.09, "HSE06-D3(BJ)": 2.55, "rev-vdW-DF2": 2.22, "RPBE": 0.93, "ωB97M-V": 2.89, "r²SCAN+rVV10 on a finer k-mesh": 3.09}, "agreement": "The 4 methods with dispersion agree on the sign, and span 0.87 eV, or 28% of r²SCAN+rVV10's value. RPBE, without dispersion, has the same sign as r²SCAN+rVV10."}, {"quantity": "energy of the vacancy's healing", "definition": "[the surface without its Zn atom and 2 F] → [the surface without its Zn atom and 2 F, with its other metal atoms free to change sites]", "eV": {"HSE06-D3(BJ)": -0.65, "rev-vdW-DF2": -0.64, "RPBE": -0.57, "ωB97M-V": -0.68}}, {"quantity": "energy of the whole removal from the bulk crystal", "definition": "[one Zn atom's share of the bulk crystal] + HI → ZnFI + HF", "eV": {"r²SCAN+rVV10": 1.91, "HSE06-D3(BJ)": 1.54, "rev-vdW-DF2": 1.3, "RPBE": 0.38, "ωB97M-V": 1.76}, "agreement": "The 4 methods with dispersion agree on the sign, and span 0.61 eV, or 32% of r²SCAN+rVV10's value. RPBE, without dispersion, has the same sign as r²SCAN+rVV10."}, {"quantity": "energy to take up the last ligand from another reagent", "definition": "[the starting surface] + SiI₄ → [the surface with 1 I on its Zn atom and 1 F fewer] + SiFI₃", "eV": {"r²SCAN+rVV10": -1.04, "HSE06-D3(BJ)": -0.99, "rev-vdW-DF2": -1.0, "RPBE": -0.68, "ωB97M-V": -1.07, "r²SCAN+rVV10 on a finer k-mesh": -1.04}, "agreement": "The 4 methods with dispersion agree on the sign, and span 0.08 eV, or 8% of r²SCAN+rVV10's value. RPBE, without dispersion, has the same sign as r²SCAN+rVV10."}, {"quantity": "energy of the whole removal from this site by that reagent", "definition": "[the starting surface] + SiI₄ → [the surface without its Zn atom and 2 F] + ZnFI + SiFI₃", "eV": {"r²SCAN+rVV10": 2.52, "HSE06-D3(BJ)": 2.18, "rev-vdW-DF2": 1.72, "RPBE": 0.45, "ωB97M-V": 2.31, "r²SCAN+rVV10 on a finer k-mesh": 2.52}, "agreement": "The 4 methods with dispersion agree on the sign, and span 0.80 eV, or 32% of r²SCAN+rVV10's value. RPBE, without dispersion, has the same sign as r²SCAN+rVV10."}], "notes": ["The energies of leaving and removal are to the vacancy at the atom's own site. Adding the energy of healing gives them once its neighbours have moved."], "states": {"about": "All of these are r²SCAN+rVV10's, unless a key names another method. An atom's number is its place in the cell, and a bonded neighbour is any atom within about 1.3 times the sum of the covalent radii. A slab's gap and edges are those of the whole thin slab at its k-points, surface states and underside included, so they aren't the material's own. Where a molecule has no bound empty level, its LUMO is a state of its box. The dipole is the whole cell's, and is positive where its positive end is on top. Numbers differ from state to state. Positions are those of the reacting atom, its ligands and their bonded neighbours, or of the atoms around a vacancy, with the vacuum along +z.", "each": [{"state": "the starting surface", "formula": "Zn₄₈F₉₆", "bonded_neighbours_Å": {"Zn43": "F87 1.96, F100 2.00, F120 2.00, F97 2.00, F123 2.00"}, "bonds_that_tie_it_to_the_surface_Å": {"Zn43": [1.96, 2.0, 2.0, 2.0, 2.0]}, "bader_charges_e": {"Zn43": 1.52}, "gap_eV": {"r²SCAN+rVV10": 3.79, "HSE06-D3(BJ)": 5.55}, "band_edges_from_the_vacuum_eV": {"r²SCAN+rVV10": {"highest_filled": -8.34, "lowest_empty": -4.55}, "HSE06-D3(BJ)": {"highest_filled": -9.63, "lowest_empty": -4.08}}, "dipole_e_Å": -0.05, "positions_Å": "Zn43 9.98 6.24 13.81; F87 9.83 6.24 11.85; F97 11.22 4.68 13.87; F100 11.22 7.80 13.88; F120 8.77 4.68 14.12; F123 8.77 7.80 14.12"}, {"state": "the surface with 1 I on its Zn atom and 1 F fewer", "formula": "Zn₄₈IF₉₅", "other_starts_relaxed_by_dft_lie_higher_by_eV": [0.1, 0.1, 0.1], "bonded_neighbours_Å": {"Zn43": "F87 2.04, F120 2.06, F123 2.06, F100 2.11, F97 2.11, I144 2.76"}, "bonds_that_tie_it_to_the_surface_Å": {"Zn43": [2.04, 2.06, 2.06, 2.11, 2.11]}, "ligands'_bonds_to_metal_atoms_Å": ["I: I144–Zn22 2.80, I144–Zn24 2.80, I144–Zn43 2.76"], "rise_from_its_starting_place_Å": 0.12, "bader_charges_e": {"Zn43": 1.41, "I144": -0.41}, "gap_eV": {"r²SCAN+rVV10": 3.24, "HSE06-D3(BJ)": 4.23}, "band_edges_from_the_vacuum_eV": {"r²SCAN+rVV10": {"highest_filled": -7.64, "lowest_empty": -4.4}, "HSE06-D3(BJ)": {"highest_filled": -8.16, "lowest_empty": -3.93}}, "dipole_e_Å": 0.11, "positions_Å": "Zn22 13.25 4.59 13.91; Zn24 13.26 7.89 13.91; Zn43 10.23 6.24 13.92; F87 9.83 6.24 11.92; F97 11.28 4.49 13.42; F100 11.28 8.00 13.42; F120 8.88 4.71 14.17; F123 8.88 7.78 14.17; I144 12.17 6.24 15.88"}, {"state": "HI", "formula": "HI", "bonded_neighbours_Å": {"H1": "I2 1.61"}, "bader_charges_e": {"H1": -0.06, "I2": 0.06}}, {"state": "HF", "formula": "HF", "bonded_neighbours_Å": {"H1": "F2 0.92"}, "bader_charges_e": {"H1": 0.72, "F2": -0.72}}, {"state": "the surface without its Zn atom and 2 F", "formula": "Zn₄₇F₉₄", "other_starts_relaxed_by_dft_lie_higher_by_eV": [0.1, 0.11], "bonded_neighbours_Å": {"F86": "Zn15 1.92, Zn17 1.93", "F96": "Zn42 1.90, Zn22 1.92", "F99": "Zn24 1.90, Zn43 1.91", "F119": "Zn42 1.91, Zn36 1.92", "Zn43": "F128 1.88, F99 1.91, F90 1.99, F124 2.08, F102 2.10", "Zn36": "F131 1.91, F119 1.92, F121 1.96, F118 2.06, F120 2.14", "Zn38": "F128 1.93, F132 1.93, F131 1.95, F123 2.15, F122 2.17, F121 2.22", "Zn22": "F127 1.92, F96 1.92, F97 1.97, F94 2.00, F95 2.18"}, "gap_eV": {"r²SCAN+rVV10": 3.79, "HSE06-D3(BJ)": 5.56}, "dipole_e_Å": 0.13, "positions_Å": "Zn22 13.20 4.50 13.74; Zn36 6.74 4.86 13.82; Zn38 6.72 7.88 14.09; Zn43 10.00 9.27 13.84; F86 9.79 6.23 11.87; F96 11.29 4.52 13.95; F99 11.41 7.98 13.91; F119 8.34 4.06 14.52"}, {"state": "ZnFI", "formula": "ZnIF", "bonded_neighbours_Å": {"Zn1": "F2 1.73, I3 2.36"}, "bader_charges_e": {"Zn1": 1.03, "F2": -0.7, "I3": -0.34}, "homo_lumo_gap_eV": {"r²SCAN+rVV10": 4.94, "HSE06-D3(BJ)": 5.62}, "positions_Å": "Zn1 8.17 8.27 8.01; F2 9.06 9.75 8.08; I3 6.95 6.25 7.92"}, {"state": "ZnF₂", "formula": "ZnF₂", "bonded_neighbours_Å": {"Zn1": "F3 1.71, F2 1.71"}, "bader_charges_e": {"Zn1": 1.36, "F3": -0.68}}, {"state": "the surface without its Zn atom and 2 F, with its other metal atoms free to change sites", "formula": "Zn₄₇F₉₄", "other_starts_relaxed_by_dft_lie_higher_by_eV": [0.11], "bonded_neighbours_Å": {"Zn38": "F122 1.93, F86 1.97, F96 2.01, F120 2.03, F131 2.03", "F86": "Zn38 1.97, Zn15 2.03, Zn17 2.03", "F96": "Zn42 1.98, Zn38 2.01, Zn22 2.12", "F120": "Zn24 2.03, Zn43 2.03, Zn38 2.03", "Zn43": "F122 1.93, F90 1.97, F101 2.01, F120 2.03, F123 2.03", "Zn42": "F82 1.96, F96 1.98, F115 2.00, F93 2.01, F131 2.02", "Zn24": "F128 1.94, F127 1.94, F120 2.03, F98 2.03, F99 2.14, F97 2.14", "Zn36": "F119 1.88, F130 1.91, F117 2.01, F118 2.07, F131 2.07"}, "gap_eV": {"r²SCAN+rVV10": 3.79, "HSE06-D3(BJ)": 5.55}, "dipole_e_Å": 0.3}, {"state": "SiI₄", "formula": "SiI₄", "bonded_neighbours_Å": {"Si1": "I5 2.44, I3 2.44, I2 2.44, I4 2.44"}, "bader_charges_e": {"Si1": 2.04, "I5": -0.51}}, {"state": "SiFI₃", "formula": "SiI₃F", "bonded_neighbours_Å": {"Si1": "F2 1.58, I5 2.42, I3 2.42, I4 2.42"}, "bader_charges_e": {"Si1": 2.5, "F2": -0.87, "I5": -0.54}}]}, "run_times": ["r²SCAN+rVV10 relaxation in our DFT code, with the learned potential PET-MAD choosing the steps, 10 runs (141 to 144 atoms): 34 to 123 s each on 16 vCPUs (AMD EPYC, Intel Xeon).", "r²SCAN+rVV10 single point in our DFT code, with a search for lower electronic states, 14 runs (141 to 144 atoms): 64 to 393 s each on 16 vCPUs (AMD EPYC, Intel Xeon).", "search for low forms with the learned potential PET-MAD and D3(BJ), 4 runs (141 to 144 atoms): 1,319 to 4,785 s each on 16 vCPUs (AMD EPYC, Intel Xeon).", "search for low forms with the learned potential PET-MAD and D3(BJ), 2 runs (141 to 144 atoms): 1,988 to 2,667 s each on 32 vCPUs (AMD EPYC, Intel Xeon).", "rev-vdW-DF2 single point in our DFT code, with a search for lower electronic states, 4 runs (141 to 144 atoms): 45 to 162 s each on 16 vCPUs (AMD EPYC, Intel Xeon).", "RPBE single point in our DFT code, with a search for lower electronic states, 4 runs (141 to 144 atoms): 33 to 51 s each on 16 vCPUs (AMD EPYC).", "HSE06-D3(BJ) single point in our DFT code, with a search for lower electronic states, 2 runs (141 to 144 atoms): 16 to 18 s each on one H200.", "ωB97M-V single point in our DFT code, with a search for lower electronic states, 2 runs (141 to 144 atoms): 42 to 44 s each on one H200.", "HSE06-D3(BJ) single point in our DFT code, with a search for lower electronic states (144 atoms): 372 s on 16 vCPUs (AMD EPYC).", "ωB97M-V single point in our DFT code, with a search for lower electronic states (144 atoms): 1,710 s on 16 vCPUs (Intel Xeon).", "search for a molecule's low forms with the learned potential OrbMol-v2, 6 runs (2 to 5 atoms): 9 to 16 s each on 8 vCPUs (AMD EPYC, Intel Xeon).", "r²SCAN+rVV10 relaxation of a molecule in our DFT code, with the learned potential OrbMol-v2 choosing the steps, 6 runs (2 to 5 atoms): 12 to 27 s each on 16 vCPUs (AMD EPYC, Intel Xeon).", "r²SCAN+rVV10 single point of a molecule in our DFT code, with a search for lower electronic states, 12 runs (2 to 5 atoms): 27 to 80 s each on 8 vCPUs (AMD EPYC, AMD EPYC 9755, Intel Xeon).", "rev-vdW-DF2 single point of a molecule in our DFT code, with a search for lower electronic states, 6 runs (2 to 5 atoms): 16 to 31 s each on 8 vCPUs (AMD EPYC).", "RPBE single point of a molecule in our DFT code, with a search for lower electronic states, 6 runs (2 to 5 atoms): 9 to 20 s each on 8 vCPUs (AMD EPYC).", "HSE06-D3(BJ) single point of a molecule in our DFT code, with a search for lower electronic states, 4 runs (2 to 3 atoms): 19 to 39 s each on 8 vCPUs (AMD EPYC).", "ωB97M-V single point of a molecule in our DFT code, with a search for lower electronic states, 4 runs (2 to 3 atoms): 60 to 91 s each on 8 vCPUs (AMD EPYC).", "ωB97M-V single point in our DFT code, with a search for lower electronic states (141 atoms): 42 s on one H100.", "HSE06-D3(BJ) single point in our DFT code, with a search for lower electronic states (141 atoms): 18 s on one H100.", "HSE06-D3(BJ) single point of a molecule in our DFT code, with a search for lower electronic states, 2 runs (5 atoms): 11 to 17 s each on one H200.", "ωB97M-V single point of a molecule in our DFT code, with a search for lower electronic states, 2 runs (5 atoms): 18 to 20 s each on one H200.", "r²SCAN+rVV10 single point of the bulk crystal in our DFT code, with a search for lower electronic states (6 atoms): 3 s on 16 vCPUs (AMD EPYC).", "rev-vdW-DF2 single point of the bulk crystal in our DFT code, with a search for lower electronic states (6 atoms): 4 s on 16 vCPUs (AMD EPYC).", "RPBE single point of the bulk crystal in our DFT code, with a search for lower electronic states (6 atoms): 3 s on 16 vCPUs (AMD EPYC).", "HSE06-D3(BJ) single point of the bulk crystal in our DFT code, with a search for lower electronic states (6 atoms): 47 s on 16 vCPUs (AMD EPYC).", "ωB97M-V single point of the bulk crystal in our DFT code, with a search for lower electronic states (6 atoms): 15 s on one H200."]}